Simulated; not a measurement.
{"formula": "InWO4", "space_group": "Cmmm", "property": "surface energy and band edges", "of": {"face": "(3 3 1)", "termination": "O, with InWO2 at 1.22 Å beneath it as cut"}, "method": {"name": "r²SCAN+U (U = 3 eV on W) on a slab, with HSE06 for the band edges that are marked so", "program": "dft", "known_error": "Magnets with a gap are untested, and on ten faces of other crystals ionisation energies were on average 0.8 eV too low in r²SCAN and 0.4 eV off in HSE06, and up to 1.7 and 1.1 too low. No slab in those tests had a U."}, "notes": ["Those differ slightly, which adds to the error of any difference between the runs, and can by itself fail a check.", "The slab was started in the crystal's magnetic order, and no other was tried at the face.", "The moments are sizes, for each element's outermost atoms, however deep those lie. Each is within a sphere whose radius is about 0.4 of its atom's shortest bond, so a change in that bond at the face changes the value by that alone.", "The cut isn't flat, but goes round some atoms.", "The cut breaks 15.6 In–O (2.15 Å) and 3.9 W–O (2.03 Å) bonds per nm², for the two new faces together.", "The slab is bare and stoichiometric. A learned potential (PET-OMat) chose its cut and starting positions, from which r²SCAN+U relaxed it, with its middle held. A reconstruction may have been missed.", "The values leave out spin–orbit coupling.", "The remaining notes are on the crystal's structure and ground state.", "The gap in r²SCAN+U may be too narrow, but a U on Mo or W can also open a gap in a crystal that is really a metal.", "The magnetic orders were compared without spin–orbit coupling, which is strong on W, and can change which is lowest.", "r²SCAN+U can choose the wrong magnetic order, or give one to a crystal that really has none.", "A U can give moments to a compound with one d electron that really has none, as it does the metal SrVO₃, and VO₂, whose ions really pair."], "caution": "Some of these results are doubtful; see the notes after them.", "values": {"surface_energy_J_per_m2": 1.19, "ionisation_energy_eV": 6.75, "electron_affinity_eV": 4.69, "ionisation_energy_hse06_eV": 6.44, "electron_affinity_hse06_eV": 4.56, "gap_at_face_eV": 2.06, "tensile_surface_stress_averaged_over_directions_N_per_m": 0.3, "outer_atoms_move_out_from_slab_middle_A": {"O": 0.29}, "moment_within_spheres_of_topmost_atoms_μB": {"W": 0.0}, "their_moment_within_spheres_in_the_crystal_μB": {"W": 0.45}}, "structure": {"cell": {"a": 6.641, "b": 6.765, "c": 3.235}, "sites": [["In", "2a", 0, 0, 0], ["W", "2c", 0.5, 0, 0.5], ["O", "4h", 0.2141, 0, 0.5], ["O", "4i", 0, 0.318, 0]], "relaxed_in": "r²SCAN+U (U = 3 eV on W)", "starting_structure": "a calculated one, made by putting other elements into a structure from the Materials Project or the Crystallography Open Database and relaxing it with the learned potential PET-OMat", "slab": {"atoms": 72, "thickness_A": 17.0, "surface_cell": {"a": 4.74, "b": 10.8, "gamma": 89.5}}}, "ground_state": {"method": "r²SCAN+U", "program": "dft", "energy_above_hull_meV_per_atom": 0, "magnetic_order": "ferromagnetic", "kind_of_order_is_decided_in_this_method": false}, "notes_on_the_results": {"notes": ["Relaxing moves O atoms by up to 1.6 Å, so the values are of a face that has rearranged, and may no longer end as it was cut.", "In HSE06 the crystal and the slab may have their open shells in different states, so its band edges are less sure.", "In the slab's middle, the orbitals that have a U started from the crystal's own filling. Near its faces they went on from a thinner slab's, which had started from that too. The free atoms were slightly shaken. Some or all of the outer W ions ended in another filling than the crystal's. The outer ions' other fillings weren't searched, and one may lie lower.", "The remaining notes are on the crystal's structure and ground state.", "The magnetic order is undecided, since the lowest states are too close to rank with confidence.", "The gap depends on the order: in r²SCAN+U and on the same k-points, another state, with opposed spins and no net moment, has a gap that is 0.12 eV wider.", "A U works against bonds between atoms of Mo or W, and favours moments in their place: in our tests with r²SCAN, it removed the pairs of MoO₂'s measured structure, and took the real La₂Mo₂O₇ from 9 to 67 meV per atom above the hull. Here such atoms have moments and lie near enough to bond, so those moments, the structure and any gap may be false, and the crystal may seem more stable than it is."]}, "run_times": {"this_property": ["The learned potential PET-OMat, first guess at the structure, which DFT may not use (6 atoms): 9 s on 4 vCPUs (AMD EPYC).", "The learned potential PET-OMat, screening and relaxations of candidate slabs, 4 runs (at most 96 atoms): from 44 s (1 face) to 7.0 min (13 faces) on 16 vCPUs, summing to 12 min.", "r²SCAN+U relaxation in a fixed cell, 9 runs (spin-polarised): from 13 s (6 atoms, 224 k-points, 5 steps) to 2.4 min (72 atoms, 8 k-points, cell with vacuum, 9 steps) on 16 vCPUs (AMD EPYC), summing to 9.2 min.", "r²SCAN+U single point, 5 runs (spin-polarised): from 10 s (6 atoms, 224 k-points) to 34 s (24 atoms, 8 k-points, cell with vacuum) on 4 vCPUs (AMD EPYC), summing to 83 s.", "r²SCAN+U single point, 10 runs (spin-polarised): from 15 s (24 atoms, 9 k-points, cell with vacuum) to 9.3 min (96 atoms, 8 k-points, cell with vacuum) on 16 vCPUs (AMD EPYC), summing to 17 min.", "r²SCAN+U single point (96 atoms, 54 k-points, spin-polarised, cell with vacuum): 14 min on 32 vCPUs (AMD EPYC).", "r²SCAN+U single point with band energies, 3 runs (spin-polarised, cell with vacuum): from 1.9 min (36 atoms, 28 k-points, bands at 38 k-points) to 3.0 min (72 atoms, 10 k-points, bands at 22 k-points) on 16 vCPUs (AMD EPYC), summing to 7.0 min.", "r²SCAN+U single point with band energies (6 atoms, 147 k-points, bands at 1 k-point, spin-polarised): 8 s on 4 vCPUs (AMD EPYC).", "HSE06 single point with band energies (6 atoms, 147 k-points, bands at 5 k-points, spin-polarised): 17 s on 16 vCPUs (AMD EPYC).", "PBEsol+U single point, 2 runs (6 atoms, 45 k-points, spin-polarised): 5 s each on 4 vCPUs (AMD EPYC).", "PBEsol+U search for the lowest filling of the orbitals (6 atoms, 45 k-points, spin-polarised, light settings): 8 s on 4 vCPUs (AMD EPYC).", "HSE06 single point with band energies (6 atoms, 147 k-points, bands at 5 k-points, spin-polarised): 78 s on 16 vCPUs (AMD EPYC).", "HSE06 single point, 3 runs (spin-polarised, cell with vacuum): from 12 min (24 atoms, 9 k-points) to 34 min (48 atoms, 6 k-points) on 16 vCPUs (AMD EPYC), summing to 61 min.", "Together these used 36 vCPU-hours.", "These runs were for 4 cuts of its faces together."]}}